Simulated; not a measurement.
{"formula": "NaBaPdH3", "space_group": "P6_3/mmc", "property": "effective masses", "method": {"name": "r²SCAN without spin–orbit coupling or phonons, as the bare bands' conductivity masses, averaged over each edge's carriers at 300 K", "program": "The DFT code and BoltzTraP2 26.3.1", "known_error": "In our tests against HSE06 with spin–orbit coupling, r²SCAN's mean masses were 8% off for the electrons of 12 semiconductors and 13% off for the holes of nine, which were mostly too light."}, "notes": ["A carrier's mass is the harmonic mean over directions.", "The distance to the next band is the least at one k-point, among the states within 0.1 eV of the edge.", "Coordinates of k are in the reciprocal axes of the conventional cell.", "The remaining notes are on the crystal's structure and ground state.", "The gap in r²SCAN is typically 20 to 30% too narrow, by our tests."], "structure": {"cell": {"a": 6.066, "c": 6.055}, "sites": [["Na", "2a", 0, 0, 0], ["Ba", "2c", "1/3", "2/3", 0.25], ["Pd", "2d", "1/3", "2/3", 0.75], ["H", "6h", 0.8312, 0.6624, 0.25]], "relaxed_in": "r²SCAN", "starting_structure": "a calculated one from the Materials Project"}, "values": {"electron_mass_mₑ": 0.52, "electron_masses_by_direction_mₑ": {"in the ab plane": 0.98, "along c": 0.26}, "electron_density_of_states_mass_mₑ": 2.2, "effective_density_of_conduction_states_at_300_K_per_cm3": 8e+19, "conduction_bottom_at": "near k = (0.49, 0, 0.44)", "distance_to_the_next_conduction_band_eV": 0.0, "hole_mass_mₑ": 0.9, "hole_masses_by_direction_mₑ": {"in the ab plane": 0.76, "along c": 1.4}, "hole_density_of_states_mass_mₑ": 1.9, "effective_density_of_valence_states_at_300_K_per_cm3": 6.6e+19, "valence_top_at": "M", "distance_to_the_next_valence_band_eV": 0.5}, "ground_state": {"method": "r²SCAN", "program": "dft", "energy_above_hull_meV_per_atom": 0, "magnetic_order": "none"}, "run_times": {"this_property": ["r²SCAN single point with band energies, 2 runs (12 atoms, 4×4×4 k-mesh): 6 s (bands at 1 k-point) and 8 s (bands at 32 k-points) on 4 vCPUs (AMD EPYC).", "r²SCAN single point with band energies, 5 runs (12 atoms, 4×4×4 k-mesh): from 7 s (bands at 189 k-points) to 10 s (bands at 320 k-points) on 16 vCPUs (AMD EPYC), summing to 41 s.", "BoltzTraP2, band interpolation and Boltzmann transport (12 atoms, 4 bands, 669 irreducible k-points): 29 s on 4 vCPUs (Intel Xeon).", "Together these used 14 vCPU-minutes."]}}